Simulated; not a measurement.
{"formula": "Y3Pt3Al8", "space_group": "C2/m", "property": "optical response and colour of a metal", "method": {"name": "r²SCAN", "program": "dft", "known_error": "In our tests on 21 metals, its reflectance near 633 nm missed the measured one by 4 percentage points in the median, but by 19 to 28 in copper, TiN and AuAl₂, and in an earlier test by 38 in VN."}, "notes": ["The spectrum is that of independent particles, without local fields or spin–orbit coupling. The free electrons' damping isn't calculated, but taken as 0.1 eV. The transitions between bands are smeared by 0.1 eV, and their lifetimes, which would smooth peaks and dips, are left out.", "A reflectance is a flat surface's at normal incidence, and the colour is that of its mirror reflection in daylight. They and ε are means over polarisations. The film is free-standing and has that mean ε, and the sunlight is AM1.5G. The sphere is far smaller than the wavelength, and a value for a range is a mean over photon energy.", "The lowest plasmon is taken as the first energy at which ε₁ rises through zero with an ε₂ under 2, or under 5 if that zero is sharp. The strongest peak of energy loss can lie far higher. Over 8 eV ε₁ often grazes zero, so the plasmon can be many eV wide, and another zero could have counted. Its energy hasn't been tested against measurement."], "values": {"unscreened_plasma_energy_of_free_electrons_eV": 3.2, "least_unscreened_plasma_energy_over_polarisations_eV": 2.54, "polarisation_of_plasmon_and_onset": "in the direction in which the crystal conducts best", "lowest_plasmon_eV": 15.69, "interband_onset_eV": null, "reflectance_percent": {"450 nm": 52, "550 nm": 52, "633 nm": 57, "650 nm": 58}, "permittivity_at_633_nm": {"ε1": -2.9, "ε2": 20}, "interband_ε2": {"0.5 eV": 64, "0.75 eV": 40, "1 eV": 36, "1.25 eV": 35, "1.5 eV": 30, "2 eV": 20, "3 eV": 14, "5 eV": 8.0}, "plasmonic_quality_−ε1/ε2_at_633_nm": 0.14, "colour_CIELAB": {"L*": 78, "a*": 2, "b*": 2, "C*": 2}, "sunlight_absorbed_by_an_opaque_piece_percent": 41, "daylight_through_a_10_nm_film_percent": 24, "width_of_hyperbolic_range_eV": 0.0, "absorption_of_a_small_sphere_in_water_um2_per_um3": {"400 to 700 nm": 15, "700 to 1350 nm": 4.5}, "mean_interband_ε2_from_800_to_2500_nm": 39}, "structure": {"cell": {"a": 15.657, "b": 4.358, "c": 9.227, "beta": 125.8}, "sites": [["Y", "2a", 0, 0, 0], ["Y", "4i", 0.2866, 0, 0.293], ["Pt", "2c", 0, 0, 0.5], ["Pt", "4i", 0.353, 0, 0.9954], ["Al", "4i", 0.1348, 0, 0.4258], ["Al", "4i", 0.1524, 0, 0.8691], ["Al", "4i", 0.3479, 0, 0.7165], ["Al", "4i", 0.4948, 0, 0.3268]], "relaxed_in": "r²SCAN", "starting_structure": "a calculated one from the Alexandria database"}, "ground_state": {"method": "r²SCAN", "program": "dft", "energy_above_hull_meV_per_atom": 64, "magnetic_order": "none"}, "notes_on_the_results": {"notes": ["The free electrons' plasma energy is 3.20 eV (4.1 along b, 2.8 along c and 2.5 perpendicular to the bc plane). The plasmon is given for light polarised in the direction in which the crystal conducts best. With the transitions between bands, the lowest plasmon lies at 15.69 eV, where that polarisation's ε₁ rises through zero and ε₂, with the free electrons' part, is 0.61.", "For light polarised in the direction in which the crystal conducts best, the ε₂ of the transitions between bands is already over 1 at 0.3 eV, the lowest energy that is looked at, so no onset is given. A clear window, in which it stays under 1 just above the plasmon, is looked for only where the plasmon lies under 5 eV.", "At 633 nm, by axis, ε is −6.5 + 22i at 10° from a, −4.3 + 17i along b and 1.9 + 23i at 26° from c. Depending on the polarisation, the reflectance runs from 56 to 58%, a contrast of 2 points.", "The absorption of a small sphere of it in water has no strong, clear peak between 0.5 and 5 eV, but rises to 65 μm² per μm³ by 5 eV. The sphere's plasmon needs ε₁ near −3.5 and a small ε₂.", "From 0.31 eV to 3.36 eV, ε₁ is negative for one polarisation and positive for another, and that is the widest of several such stretches. But to count as hyperbolic it has to be larger in size than ε₂ in both, and no such range is 0.05 eV wide. Within that stretch it comes nearest at 0.87 eV, where ε is −18 + 37i along b and 18 + 39i along a."]}, "run_times": {"this_property": ["r²SCAN single point with independent-particle optics (14 atoms, 240 k-points, 120-point k-mesh for the optics, 162 bands, k·p interpolation between the k-points): 53 s on 16 vCPUs (AMD EPYC)."]}}